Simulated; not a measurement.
{"formula": "Re2BrCl8", "space_group": "C2/m", "property": "relaxed structure and formation energy", "method": {"name": "r²SCAN+rVV10", "program": "dft", "known_error": "On crystals of molecules or chains in our tests, it missed measured formation enthalpies by 0.07 eV per atom and volumes by 3% on average. Its competing phases and elements may have used any of our builds. Put on one zero, their energies agreed within 0.13 meV per atom in nine of ten, but about one magnetic run in fifty ended in another state."}, "notes": ["A learned potential took the relaxation's first steps, and DFT finished it. No distortion of lower symmetry was looked for, except any that an order of spins or orbitals brings, so the crystal may be unstable against one.", "The values with spin–orbit coupling rest on a further run, with no atom moved and the spins started along c. All the others leave it out.", "The hull is built from a list of measured and predicted phases of these elements, in the same method. Most of those were relaxed by a learned potential and then loosely by DFT, which in a few left the potential's cell as it was.", "In our tests the cohesive energies of 22 transition metals missed by 0.4 eV per atom on average, and a compound carries its elements' errors in proportion.", "The states at the Fermi level are averaged over about 0.1 eV.", "A label such as Cl1 counts that element's sites, in the structure's order.", "The formation energy is relative to hcp Re, solid Br₂ and Cl₂ molecules.", "Our list of phases has no other structure of this formula, so none was compared.", "Without a U, r²SCAN+rVV10 can turn an insulating oxide or halide with moments into a metal.", "The magnetic orders were compared without spin–orbit coupling, which is strong on Re, and can change which is lowest.", "r²SCAN+rVV10 can give a metal moments that are too large, or that the real one lacks, and can choose the wrong order."], "structure": {"cell": {"a": 7.369, "b": 10.506, "c": 7.586, "beta": 97}, "sites": [["Re", "4i", 0.0973, 0, 0.668], ["Br", "2a", 0, 0, 0], ["Cl", "4i", 0.226, 0, 0.4057], ["Cl", "4i", 0.3911, 0, 0.8036], ["Cl", "8j", 0.0899, 0.2151, 0.6951]], "relaxed_in": "r²SCAN+rVV10", "before_relaxation": {"source": "a calculated one from the Alexandria database", "space_group": "C2/m", "cell": {"a": 8.01, "b": 11.29, "c": 7.635, "beta": 95.55}, "sites": [["Re", "4i", 0.0898, 0, 0.6601], ["Br", "2a", 0, 0, 0], ["Cl", "4i", 0.2092, 0, 0.3961], ["Cl", "4i", 0.3632, 0, 0.7874], ["Cl", "8j", 0.0801, 0.2008, 0.6911]]}}, "values": {"formation_energy_eV_per_atom": -0.711, "energy_above_hull_meV_per_atom": 112, "cohesive_energy_eV_per_atom": 3.25, "band_gap_eV": 0.0, "states_at_fermi_level_per_eV_per_atom": 0.41, "unenhanced_sommerfeld_coefficient_mJ_per_K2_per_mol_of_atoms": 0.97, "density_g_per_cm3": 4.19, "volume_Å3_per_atom": 26.5, "magnetic_order": "antiferromagnetic", "kind_of_order_is_decided_in_this_method": true, "net_moment_μB_per_formula_unit": 0.0, "formation_energy_with_spin_orbit_eV_per_atom": -0.703, "band_gap_with_spin_orbit_eV": 0.0, "states_at_fermi_level_with_spin_orbit_per_eV_per_atom": 0.44, "dimensions_of_bonding": 1, "is_polar": false, "nearest_neighbours_Å": {"Re–Cl": 2.27, "Re–Br": 2.7}, "neighbours": {"Re": "5 Cl at 2.27 to 2.38 Å, 1 Br at 2.70 Å and 1 Re at 2.77 Å [ReCl₅Br octahedron, angles 81 to 108°]", "Br": "2 Re at 2.70 Å (180° apart)", "Cl1": "2 Re at 2.31 and 2.38 Å (72° apart)", "Cl2": "1 Re at 2.28 Å", "Cl3": "1 Re at 2.27 Å"}, "lowest_mixture_of_other_formulas": [{"formula": "ReBrCl4", "space_group": "P-1", "share_of_atoms": 0.545, "formation_energy_eV_per_atom": -0.762, "structure_is_from": "OQMD"}, {"formula": "ReCl4", "space_group": "P2/c", "share_of_atoms": 0.455, "formation_energy_eV_per_atom": -0.897, "structure_is_from": "the Materials Project"}], "energy_above_that_mixture_meV_per_atom": 112}, "notes_on_the_results": {"notes": ["Through its 1 Br and 5 Cl, Re shares an edge with 1 Re, and a corner with 1 Re (Re–Br–Re 180°).", "The strongest bonds, judged by their lengths, form chains, and the shortest contact between those is Cl–Cl at 3.21 Å.", "Its Fermi level lies about 0.4 eV below a gap of about 0.5 eV, with 1 hole between them for every 11 atoms."]}, "run_times": {"relaxation_and_ground_state": ["The learned potential PET-MAD, first guess at the structure, which DFT may not use (11 atoms): 17 s on 4 vCPUs (AMD EPYC).", "r²SCAN+rVV10 single point, 2 runs (11 atoms): 9 s (63 k-points, light settings) and 12 s (30 k-points, spin-polarised) on 4 vCPUs (Intel Xeon).", "r²SCAN+rVV10 single point, 19 runs (spin-polarised, light settings): from 5 s to 21 s (both of those: 22 atoms, 32 k-points) on 16 vCPUs, summing to 3.0 min.", "r²SCAN+rVV10 relaxation, 6 runs (spin-polarised): from 16 s (22 atoms, 180 k-points, 2 steps) to 78 s (11 atoms, 128 k-points, 9 steps) on 16 vCPUs, summing to 3.6 min.", "r²SCAN+rVV10 single point with band energies (11 atoms, 360 k-points, bands at 244 k-points, spin-polarised): 32 s on 16 vCPUs (AMD EPYC).", "r²SCAN+rVV10 single point with density of states (11 atoms, 63 k-points, 504-point k-mesh for the density of states, spin-polarised): 39 s on 16 vCPUs (Intel Xeon).", "r²SCAN+rVV10+SOC single point with density of states (11 atoms, 63 k-points, 504-point k-mesh for the density of states): 85 s on 16 vCPUs (Intel Xeon).", "Together these used 2.5 vCPU-hours."]}}